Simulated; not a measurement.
{"formula": "Cs3Tm11Te18", "space_group": "C2/m", "property": "orbital make-up of the electronic states", "method": {"name": "r²SCAN+rVV10, with Löwdin's projections of the states", "program": "our DFT code", "known_error": "In our tests on 61 crystals, our DFT code and VASP agreed within 0.05 eV on a centre and 1 point on a share nine times in ten, but another choice of orbitals often changes a share by 10 to 60% of itself, and typically moves a centre by 0.1 eV, or by 0.3 for an early metal's d and 0.7 for a metal's p."}, "notes": ["Our DFT code projects the states on free atoms' orbitals, made orthogonal by Löwdin's method, and our own script averages over energy, so counts and shares are approximate.", "A shell's centre is the mean energy of the middle 80% of its filled states, over all its element's atoms, and its marks are the means around their 10% and 90% points. Its count includes its share of the bonds, so a formally empty shell has one too.", "Energies are from the valence-band top, and states are counted down to −17 eV. A shell may have gaps between its marks, so its centre is a mean and needn't be a level. Weight in a distant band can pull a mark far out, and the centre too.", "The shares of the highest filled and the lowest empty state are means over any states that are degenerate with them. Those within 0.3 eV can differ, since a flatter band nearby can outweigh that state.", "The rest of the states lies in shells that aren't named, such as most elements' outer s, or in no orbital, as between the atoms. Most metals' empty p shells aren't projected on, so their neighbours' counts and shares take in part of that weight.", "The empty d shell of Cs isn't projected on, so the other atoms' shares take in part of that weight.", "The d shell of Tm is wide enough to take in part of the neighbours' states, so its weight in the filled states can be too high.", "These states are calculated without spin–orbit coupling, which would split Cs 5p and Te 5p.", "The remaining notes are on the crystal's structure and ground state.", "Tm is calculated as trivalent, with its 4f electrons held in the core, so their moment and levels are left out. Its PAW file is pslibrary's, regenerated with an added f projector that was set by agreement with VASP.", "Tm's empty 4f level may really lie below the conduction band, and narrow the gap.", "Without spin–orbit coupling, a narrow gap in r²SCAN+rVV10 of a compound of Sb, Te, Hg or Tl can be too wide as well as too narrow.", "With spin–orbit coupling a gap in r²SCAN+rVV10 is usually too narrow, so it needn't be nearer the real one than the gap without.", "The ground state's values with spin–orbit coupling are our DFT code's without it, plus the changes that VASP finds in r²SCAN, since our DFT code can't add it with our PAW files that hold 4f electrons in the core."], "caution": "The crystal's structure or ground state is in some doubt; see the notes after the results.", "structure": {"cell": {"a": 26.596, "b": 4.321, "c": 20.099, "beta": 100.41}, "sites": [["Cs", "2a", 0, 0, 0], ["Cs", "4i", 0.3032, 0, 0.4094], ["Tm", "2d", 0, 0.5, 0.5], ["Tm", "4i", 0.0327, 0, 0.7596], ["Tm", "4i", 0.0929, 0, 0.3732], ["Tm", "4i", 0.2034, 0, 0.0714], ["Tm", "4i", 0.338, 0, 0.1824], ["Tm", "4i", 0.3463, 0, 0.775], ["Te", "4i", 0.0755, 0, 0.2182], ["Te", "4i", 0.0807, 0, 0.5167], ["Te", "4i", 0.1336, 0, 0.7169], ["Te", "4i", 0.2088, 0, 0.9221], ["Te", "4i", 0.2324, 0, 0.2236], ["Te", "4i", 0.3274, 0, 0.6195], ["Te", "4i", 0.3721, 0, 0.9303], ["Te", "4i", 0.4385, 0, 0.1379], ["Te", "4i", 0.4946, 0, 0.6502]], "relaxed_in": "r²SCAN+rVV10", "starting_structure": "a calculated one from the Materials Project"}, "values": {"filled_shells": {"Cs 5p": {"electrons_per_atom": 6.0, "centre_eV": -8.74, "lower_mark_eV": -9.0, "upper_mark_eV": -8.6}, "Tm 5d": {"electrons_per_atom": 1.9, "centre_eV": null, "lower_mark_eV": null, "upper_mark_eV": -1.1}, "Te 5s": {"electrons_per_atom": 1.7, "centre_eV": -10.47, "lower_mark_eV": -11.1, "upper_mark_eV": -9.2}, "Te 5p": {"electrons_per_atom": 4.6, "centre_eV": -2.0, "lower_mark_eV": -3.5, "upper_mark_eV": -0.8}}, "shares_within_0.3_eV_of_the_valence_band_top_percent": {"Te 5p": 92, "Tm 5d": 6, "the rest": 2}, "shares_within_0.3_eV_of_the_conduction_band_bottom_percent": {"Tm 5d": 80, "Te 5p": 9, "Te 5s": 1, "the rest": 10}, "shares_of_the_highest_filled_state_percent": {"Te 5p": 98, "Tm 5d": 1, "the rest": 1}, "shares_of_the_lowest_empty_state_percent": {"Tm 5d": 78, "Te 5p": 8, "Te 5s": 1, "the rest": 13}}, "ground_state": {"method": "r²SCAN+rVV10", "program": "our DFT code", "energy_above_hull_meV_per_atom": 0, "magnetic_order_without_4f_moments": "none"}, "notes_on_the_results": {"notes": ["Part of Tm 5d lies far down, among the s bands, which pull its lower mark down to −9.5 eV, and can pull its centre too, which comes out at −2.81 eV, so neither is given as a value.", "The highest energy at which Cs 5p holds most of the states is −8.55 eV, and the next band begins 4.20 eV above that.", "The remaining notes are on the crystal's structure and ground state.", "The ground state's band edges weren't searched for again with spin–orbit coupling, so its gap with that may be too wide."]}, "run_times": {"this_property": ["Our DFT code, r²SCAN+rVV10 single point with density of states (32 atoms, 108 k-points, 507-point k-mesh for the density of states): 8.7 min on 16 vCPUs (AMD EPYC)."]}}